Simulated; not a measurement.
{"formula": "CdAlAsSe", "space_group": "R3m", "property": "point defect", "of": {"defect": "interstitial H"}, "method": {"name": "HSE06 supercell at one k-point, with the atoms held where r²SCAN+rVV10 left them after a search in PBEsol, and corrected for its size", "program": "VASP 6.6.1, with our DFT code for the band gap and the permittivities, and pydefect 0.10.1 for the correction", "known_error": "Hydrogen's levels were 0.09 eV from measured ones on average in eight semiconductors."}, "notes": ["Charges from +1 to −1 were calculated, in a supercell of 48 atoms whose images lie 11.0 Å apart. There, at one mean-value k-point, away from Γ, VASP relaxed eleven defect structures with PBEsol, and then, with r²SCAN+rVV10, the best at each charge that the defect held. A relaxation stops, often at its first step in the second functional, once it is predicted to gain under 4 meV more in the first or 8 meV in the second, and that gain is counted. One that runs out of steps may have up to 50 meV left. The size correction (after Kumagai and Oba) uses a static permittivity of 10.0 to 10.5 by axis.", "Only its likeliest places were calculated, so a lower one may have been missed. Only the nearest neighbours are listed, so longer bonds may be left out.", "The remaining notes are on the crystal's structure and ground state.", "The gap in r²SCAN+rVV10 is typically 20 to 30% too narrow, by our tests."], "values": {"host_band_gap_eV": 2.01, "stable_charges": [1, -1], "transition_levels": [{"charges": "+1/-1", "above_valence_band_eV": 1.41, "below_conduction_band_eV": 0.6}]}, "structure": {"cell": {"a": 4.104, "c": 20.663}, "sites": [["Cd", "3a", 0, 0, 0], ["Al", "3a", 0, 0, 0.4935], ["As", "3a", 0, 0, 0.1254], ["Se", "3a", 0, 0, 0.6105]], "relaxed_in": "r²SCAN+rVV10", "starting_structure": "a calculated one, made by putting other elements into a structure from the Materials Project or the Crystallography Open Database and relaxing it with the learned potential PET-OMat"}, "ground_state": {"method": "r²SCAN+rVV10", "program": "our DFT code", "energy_above_hull_meV_per_atom": 11, "magnetic_order": "none"}, "notes_on_the_results": {"notes": ["VASP then ran HSE06 on three of the defect's structures and on the perfect cell, with the atoms held. Those are the states that were stable in r²SCAN or might become so, and the hybrid hasn't tested any other charge. The valence-band top is the perfect cell's highest level, moved by r²SCAN's step from its k-point to the true top, and the gap of 2.0 eV is HSE06's by our DFT code.", "As the Fermi level rises through the gap, the defect's charge goes from +1 to −1. (+1/−1) lies 1.41 eV above the valence-band top and 0.60 eV below the conduction-band bottom. It takes more than one electron at once (negative U), and there the charge 0 lies 0.58 eV higher by a hydrogen-like estimate.", "Counting from the valence-band top, the study from r²SCAN+rVV10's energies, in the same gap, has (+1/−1) at 1.28 eV.", "At a charge of +1, it has 1 As at 1.55 Å, and one Cd atom has moved 0.8 Å away from it. At a charge of −1, it has 1 Al at 1.72 Å."]}, "run_times": {"this_property": ["Our DFT code, r²SCAN single point, 2 runs (4 atoms): 6 s (108 k-points) and 7 s (400 k-points) on 4 vCPUs (Intel Xeon 6975P-C).", "Our DFT code, r²SCAN single point with band energies, 3 runs (4 atoms): from 4 s (108 k-points, bands at 3 k-points) to 10 s (108 k-points, bands at 68 k-points) on 4 vCPUs, summing to 21 s.", "Our DFT code, HSE06 single point (4 atoms, 108 k-points): 13 s on 16 vCPUs (AMD EPYC).", "Our DFT code, r²SCAN DFPT Γ-point phonons, permittivity and Born charges with their ground state (4 atoms, 196 k-points, 9×9×9 k-mesh for the density and further k-points of its own for the field's response): 78 s on 4 vCPUs (AMD EPYC).", "pydefect, finite-size charge corrections, 17 runs: 2 to 4 s each on 4 vCPUs, summing to 40 s.", "Its runs, timed or not, include those on the perfect crystal, and the semilocal search for the defect's structures."]}}